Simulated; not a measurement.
{"formula": "C18H16O5", "space_group": "P-1", "property": "refractive index and optical absorption", "method": {"name": "r²SCAN+rVV10 by independent particles, moved to HSE06's gap, without excitons, local fields, phonons or spin–orbit coupling", "program": "dft", "known_error": "In our tests on three crystals of molecules or rare-gas atoms the refractive index was 6 to 9% too high, partly because their relaxed cells are denser than the measured ones."}, "notes": ["Local fields, which are strong in a molecule or a molecular ion, would lower the index most along its bonds, and can halve the birefringence, though they hardly changed a carbonate's.", "The onsets rest on HSE06's gap, which is too narrow in such crystals, and leave out excitons, which lower a real edge and so take back much of that error, or reverse it. In our two tests, that gap lay 0.3 and 0.4 eV above the measured edge of absorption.", "The remaining notes are on the crystal's structure and ground state.", "In a crystal of molecules, the gap in r²SCAN+rVV10 was typically 35 to 45% narrower than by G₀W₀ in our tests."], "structure": {"cell": {"a": 8.449, "b": 10.197, "c": 10.064, "alpha": 63.7, "beta": 72.29, "gamma": 65.85}, "sites": [["C", "2i", 0.0073, 0.1958, 0.4429], ["C", "2i", 0.0855, 0.8931, 0.8461], ["C", "2i", 0.1486, 0.0133, 0.807], ["C", "2i", 0.1813, 0.4838, 0.0787], ["C", "2i", 0.1755, 0.7445, 0.936], ["C", "2i", 0.223, 0.5861, 0.4379], ["C", "2i", 0.2519, 0.7241, 0.3967], ["C", "2i", 0.2543, 0.2483, 0.8335], ["C", "2i", 0.3017, 0.9888, 0.8541], ["C", "2i", 0.3257, 0.7183, 0.9869], ["C", "2i", 0.3543, 0.4648, 0.3981], ["C", "2i", 0.3666, 0.1177, 0.8121], ["C", "2i", 0.3888, 0.8397, 0.944], ["C", "2i", 0.4126, 0.7481, 0.308], ["C", "2i", 0.4426, 0.2067, 0.4115], ["C", "2i", 0.449, 0.8938, 0.2515], ["C", "2i", 0.4596, 0.3798, 0.7228], ["C", "2i", 0.4847, 0.52, 0.6824], ["H", "2i", 0.0332, 0.0867, 0.1912], ["H", "2i", 0.0424, 0.709, 0.6577], ["H", "2i", 0.083, 0.0916, 0.4185], ["H", "2i", 0.0893, 0.2269, 0.4818], ["H", "2i", 0.0779, 0.1288, 0.7381], ["H", "2i", 0.1083, 0.4115, 0.0912], ["H", "2i", 0.1034, 0.5653, 0.5071], ["H", "2i", 0.1196, 0.263, 0.8872], ["H", "2i", 0.1671, 0.4944, 0.1857], ["H", "2i", 0.3198, 0.4322, 0.0414], ["H", "2i", 0.3933, 0.6047, 0.0602], ["H", "2i", 0.3838, 0.1153, 0.4619], ["H", "2i", 0.3779, 0.6121, 0.7111], ["H", "2i", 0.438, 0.8308, 0.542], ["H", "2i", 0.4731, 0.236, 0.2904], ["H", "2i", 0.5078, 0.8192, 0.9802], ["O", "2i", 0.108, 0.6309, 0.9692], ["O", "2i", 0.1363, 0.8383, 0.4432], ["O", "2i", 0.2963, 0.3754, 0.7964], ["O", "2i", 0.313, 0.3349, 0.4478], ["O", "2i", 0.3377, 0.0168, 0.2566]], "relaxed_in": "r²SCAN+rVV10", "starting_structure": "a measured one from the Crystallography Open Database"}, "values": {"refractive_index_at_long_wavelengths": 1.81, "electronic_permittivity": 3.27, "refractive_index_at_589_nm": 1.87, "refractive_index_at_589_nm_by_polarisation": {"at 13° from c": 1.6, "nearly perpendicular to the bc plane": 1.88, "at 16° from b": 2.1}, "birefringence_at_long_wavelengths": 0.424, "birefringence_at_589_nm": 0.501, "abbe_number": 16, "onset_of_direct_absorption_at_1_per_μm_eV": 3.83, "onset_above_band_gap_eV": 0.02, "onset_of_direct_absorption_at_10_per_μm_eV": 3.95, "direct_absorption_at_589_nm_per_μm": 0, "efficiency_of_an_ideal_solar_cell_0.5_μm_thick_by_direct_absorption_percent": 0.2}, "ground_state": {"method": "r²SCAN+rVV10", "program": "dft", "energy_above_hull_meV_per_atom": 249, "magnetic_order": "none"}, "notes_on_the_results": {"notes": ["Every transition is moved up by 0.77 eV, which makes the least direct gap 3.83 eV, as in HSE06. That is also its band gap, to within 0.02 eV.", "The transition across r²SCAN+rVV10's least direct gap, at Γ, is forbidden or nearly so: its Kane energy 2|p|²/m is under 0.01 eV. The first transition at that point whose mean Kane energy is 1 eV or more lies 0.78 eV higher.", "Some polarisation reaches 1 per μm at 3.83 eV, and at 4.55 eV all of them do, a spread of 0.72 eV. The first polarisation lies at 46° from a and the last at 13° from c, 68° apart. In between, the strongest absorption falls back to 1.2 per μm, at 4.24 eV.", "Up to 11 eV, the mean ε₂, smoothed by 0.1 eV, has 6 peaks, of which the lowest in energy and the most prominent are 1.3 at 4.0 eV, 7.6 at 4.6 eV, 3.2 at 5.3 eV and 2.9 at 6.0 eV.", "The remaining notes are on the crystal's structure and ground state.", "Its volume ends 7% smaller than in the measured structure from which it began. The calculation leaves out thermal and zero-point expansion."]}, "run_times": {"this_property": ["HSE06 single point with band energies (78 atoms, 8 k-points, bands at 6 k-points): 38 s on 32 vCPUs (Intel Xeon).", "r²SCAN+rVV10 single point with independent-particle optics (78 atoms, 36 k-points, 295 bands, k·p interpolation between the k-points): 40 s on 16 vCPUs (AMD EPYC).", "r²SCAN+rVV10 single point with independent-particle optics (78 atoms, 36 k-points, 1 k-point for the optics, 106 empty bands): 42 s on 16 vCPUs (AMD EPYC).", "Together these used 42 vCPU-minutes."]}}